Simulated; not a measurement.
{"series": "Knocking Hf, kicked with any ligands of its own, off hydroxylated monoclinic HfO₂(001), with 7.6 bridging OH per nm², along the normal, after a modification (added HF)", "what_changes": "the coverage, and with it the site", "about": "These values are gathered from the members' own records, and the series may have further members that aren't given here. A pair of members is compared in the methods that have both. The methods disagree on it if two put it in opposite orders, each by more than any stated margin, and it's otherwise too close to tell if one is within that margin. Signs are counted likewise. A percentage is null where the mean size is within the margin. Agreement between methods doesn't show that they're right.", "quantities": [{"quantity": "the least kick that takes it off, in eV", "methods_and_checks": ["Molecular dynamics in r²SCAN in VASP, on few k-points, with each threshold found to within 3%. Where surfaces are compared, each has one site, chosen for its few bonds to the host, and beside a foreign atom if any is. It needn't be the easiest site. A group's atoms all get the same velocity, and the threshold for a recoil of just one of them could be quite different. A sample was searched again in other functionals. Three thresholds in r²SCAN were checked against electron-beam damage. A threshold's largest part is the energy to free an atom, which was checked by 24 elements' cohesive energies, without zero-point or spin–orbit terms. In r²SCAN those are a mean of 0.36 eV (6%) off, and the differences between elements 0.51 eV (25%), of which 94% have the right sign. The three thresholds meet the marks that were set beforehand, and those differences miss theirs, of 20%. Neither check has a surface of this sort, so it's unchecked."], "members": [{"member": "none: Hf from atom 96, with 6 bonds to O", "note": "HfO(OH)₂ leaves. Its own record lists doubts.", "r²SCAN": 12.3}, {"member": "1 in the cell, or 0.9 per nm²: HfF from atom 97, with 6 bonds to O", "note": "HfF(OH)₃ leaves. Its own record lists doubts.", "r²SCAN": 13.0}, {"member": "6 in the cell, or 5.7 per nm²: HfF from atom 67, with 6 bonds to F and O", "note": "HfF₂(OH)₂(OH₂) leaves. Its own record lists doubts.", "r²SCAN": 12.7}, {"member": "8 in the cell, or 7.6 per nm²: HfF from atom 66, with 6 bonds to F and O", "note": "HfF₃(OH)(OH₂) leaves. Its own record lists doubts.", "r²SCAN": 9.96}]}, {"quantity": "the frozen removal energy, in eV", "methods_and_checks": ["In VASP, on few k-points. The energy to take the kicked atoms far away with every atom frozen, theirs and the slab's, as single points on the r²SCAN structure. The slab and the free atoms are each neutral, and each the lowest that a few starting spins led to. The other methods start from r²SCAN's electronic states, and only rVV10 has long-range dispersion. Nothing relaxes, so it's more than a desorption energy. It can't be measured."], "members": [{"member": "none: Hf from atom 96, with 6 bonds to O", "note": "Its own record lists doubts.", "r²SCAN": 24.68, "r²SCAN+rVV10": 25.01, "PBEsol": 24.63, "RPBE": 22.16, "HSE06": 24.86}, {"member": "1 in the cell, or 0.9 per nm²: HfF from atom 97, with 6 bonds to O", "note": "Its own record lists doubts.", "r²SCAN": 20.68, "r²SCAN+rVV10": 21.08, "PBEsol": 20.34, "RPBE": 18.04, "HSE06": 20.79}, {"member": "6 in the cell, or 5.7 per nm²: HfF from atom 67, with 6 bonds to F and O", "note": "Its own record lists doubts.", "r²SCAN": 20.89, "r²SCAN+rVV10": 21.31, "PBEsol": 20.6, "RPBE": 18.09, "HSE06": 20.82}, {"member": "8 in the cell, or 7.6 per nm²: HfF from atom 66, with 6 bonds to F and O", "note": "Its own record lists doubts.", "r²SCAN": 21.21, "r²SCAN+rVV10": 21.65, "PBEsol": 20.87, "RPBE": 18.28, "HSE06": 21.15}], "agreement": {"margin": 0.1, "all methods": {"on_each_member's_sign": {"agree": 4, "disagree": 0}, "on_each_pair's_order": {"agree": 5, "disagree": 0, "too_close_to_tell": 1}}, "r²SCAN+rVV10 against r²SCAN": {"on_each_member's_sign": {"agree": 4, "disagree": 0}, "on_each_pair's_order": {"agree": 6, "disagree": 0}, "mean_difference": 0.397, "mean_absolute_difference_as_percent_of_the_mean_size": 1.8, "mean_absolute_difference_in_changes_between_members_as_percent_of_their_mean_size": 2.8}, "PBEsol against r²SCAN": {"on_each_member's_sign": {"agree": 4, "disagree": 0}, "on_each_pair's_order": {"agree": 6, "disagree": 0}, "mean_difference": -0.255, "mean_absolute_difference_as_percent_of_the_mean_size": 1.2, "mean_absolute_difference_in_changes_between_members_as_percent_of_their_mean_size": 7.5}, "RPBE against r²SCAN": {"on_each_member's_sign": {"agree": 4, "disagree": 0}, "on_each_pair's_order": {"agree": 5, "disagree": 0, "too_close_to_tell": 1}, "mean_difference": -2.72, "mean_absolute_difference_as_percent_of_the_mean_size": 12.5, "mean_absolute_difference_in_changes_between_members_as_percent_of_their_mean_size": 11.3}, "HSE06 against r²SCAN": {"on_each_member's_sign": {"agree": 4, "disagree": 0}, "on_each_pair's_order": {"agree": 5, "disagree": 0, "too_close_to_tell": 1}, "mean_difference": 0.04, "mean_absolute_difference_as_percent_of_the_mean_size": 0.5, "mean_absolute_difference_in_changes_between_members_as_percent_of_their_mean_size": 7.5}}}]}